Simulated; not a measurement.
{"formula": "LuCrB4", "space_group": "Pbam", "property": "relaxed structure and formation energy", "method": {"name": "r²SCAN", "program": "dft", "known_error": "On magnetic metals in our tests, it missed measured formation enthalpies by 0.08 eV per atom and volumes by 2% on average. Its competing phases and elements may have used one too. Put on one zero, their energies agreed within 0.13 meV per atom in nine of ten, but about one magnetic run in fifty ended in another state."}, "notes": ["A learned potential took the relaxation's first steps, and DFT finished it. No distortion of lower symmetry was looked for, except any that an order of spins or orbitals brings, so the crystal may be unstable against one.", "The hull is built from a list of measured and predicted phases of these elements, in the same method. Most of those were relaxed by a learned potential and then loosely by DFT, which in a few left the potential's cell as it was.", "In our tests the cohesive energies of 22 transition metals missed by 0.4 eV per atom on average, and a compound carries its elements' errors in proportion.", "A label such as B1 counts that element's sites, in the structure's order.", "Our list of phases has no other structure of this formula, so none was compared.", "r²SCAN puts the magnetic metals Cr, Fe and Co too low in energy beside many of their compounds, so one that has been made can seem unstable, most of all where that element is among its competing phases. In our tests, the formation energies of CoSb, Co₂P, Zr₂Co, HfCo₂, FeGe, FeSi and Cr₃Si lay about 0.1 to 0.2 eV per atom above measured ones, but those of Pt's alloys with Cr or Fe (CrPt₃, FePt, FePt₃ and Fe₃Pt) lay about as far below.", "r²SCAN can give a metal moments that are too large, or that the real one lacks, and can choose the wrong order."], "caution": "Some of these results are doubtful; see the notes after them.", "structure": {"cell": {"a": 5.874, "b": 11.35, "c": 3.386}, "sites": [["Lu", "4g", 0.1249, 0.1511, 0], ["Cr", "4g", 0.1273, 0.417, 0], ["B", "4h", 0.0242, 0.6926, 0.5], ["B", "4h", 0.1143, 0.5474, 0.5], ["B", "4h", 0.1355, 0.968, 0.5], ["B", "4h", 0.2149, 0.8147, 0.5]], "relaxed_in": "r²SCAN", "before_relaxation": {"source": "a calculated one from the Materials Project", "space_group": "Pbam", "cell": {"a": 5.87, "b": 11.345, "c": 3.394}, "sites": [["Lu", "4g", 0.1258, 0.1508, 0], ["Cr", "4g", 0.1236, 0.4201, 0], ["B", "4h", 0.0239, 0.6926, 0.5], ["B", "4h", 0.1143, 0.5472, 0.5], ["B", "4h", 0.135, 0.9674, 0.5], ["B", "4h", 0.2164, 0.8152, 0.5]]}}, "values": {"formation_energy_eV_per_atom": -0.732, "energy_above_hull_meV_per_atom": 0, "cohesive_energy_eV_per_atom": 6.16, "band_gap_eV": 0.0, "states_at_fermi_level_per_eV_per_atom": 0.03, "unenhanced_sommerfeld_coefficient_mJ_per_K2_per_mol_of_atoms": 0.08, "density_g_per_cm3": 7.95, "volume_Å3_per_atom": 9.41, "magnetic_order": "antiferromagnetic", "kind_of_order_is_decided_in_this_method": true, "net_moment_μB_per_formula_unit": 0.0, "dimensions_of_bonding": 3, "is_polar": false, "nearest_neighbours_Å": {"B–B": 1.72, "Cr–B": 2.25, "Lu–B": 2.57}, "neighbours": {"Lu": "14 B at 2.57 to 2.71 Å, 4 Cr (2 at 3.02, 1 at 3.03 and 1 at 3.05 Å) and 2 Lu at 3.39 Å", "Cr": "10 B (6 at 2.25, 2 at 2.27 and 2 at 2.28 Å), 1 Cr at 2.41 Å and 4 Lu (2 at 3.02, 1 at 3.03 and 1 at 3.05 Å)", "B1": "3 B (1 at 1.73, 1 at 1.78 and 1 at 1.82 Å), 2 Cr at 2.28 Å and 4 Lu (2 at 2.60 and 2 at 2.71 Å)", "B2": "3 B (2 at 1.72 and 1 at 1.73 Å), 4 Cr at 2.25 Å and 2 Lu at 2.57 Å", "B3": "3 B (1 at 1.72, 1 at 1.75 and 1 at 1.80 Å), 2 Cr at 2.27 Å and 4 Lu (2 at 2.65 and 2 at 2.68 Å)", "B4": "3 B (1 at 1.78, 1 at 1.80 and 1 at 1.82 Å), 2 Cr at 2.25 Å and 4 Lu (2 at 2.65 and 2 at 2.68 Å)"}, "lowest_mixture_of_other_formulas": [{"formula": "LuCr2B6", "space_group": "Immm", "share_of_atoms": 0.625, "formation_energy_eV_per_atom": -0.534, "structure_is_by_analogy": true}, {"formula": "Lu3CrB7", "space_group": "Cmcm", "share_of_atoms": 0.306, "formation_energy_eV_per_atom": -0.732, "structure_is_by_analogy": true}, {"formula": "LuB4", "space_group": "P4/mbm", "share_of_atoms": 0.069, "formation_energy_eV_per_atom": -0.597, "structure_is_from": "the Materials Project"}], "energy_above_that_mixture_meV_per_atom": -133}, "notes_on_the_results": {"notes": ["The states at the Fermi level are averaged over about 0.1 eV. Its bands overlap so little that this average may be what gives it most of them, so they and the Sommerfeld coefficient are only rough.", "The formation energy is relative to hcp Lu (ferromagnetic in r²SCAN, unlike the real metal; the moments lower it by about 25 meV per atom), antiferromagnetic bcc Cr and α-rhombohedral B.", "The relaxed crystal is itself among the listed phases, one from the Materials Project, and the Materials Project or the COD lists a sample in its space group.", "It has no gap, as the valence and conduction bands overlap, by at least 0.12 eV."]}, "run_times": {"relaxation_and_ground_state": ["The learned potential PET-OMat, first guess at the structure, which DFT may not use (24 atoms): 10 s on 4 vCPUs (AMD EPYC).", "r²SCAN single point, 2 runs (24 atoms, 48 k-points, spin-polarised): 23 to 25 s each on 4 vCPUs (AMD EPYC).", "r²SCAN single point, 30 runs: from 10 s (24 atoms, 216 k-points, light settings) to 46 s (24 atoms, 360 k-points, spin-polarised) on 16 vCPUs (AMD EPYC), summing to 14 min.", "r²SCAN relaxation, 6 runs (spin-polarised): from 28 s (24 atoms, 180 k-points, 7 steps) to 58 s (24 atoms, 162 k-points, 8 steps) on 16 vCPUs (AMD EPYC), summing to 3.9 min.", "r²SCAN single point with band energies, 2 runs (24 atoms, 360 k-points, spin-polarised): 56 s (bands at 27 k-points) and 1.9 min (bands at 176 k-points) on 16 vCPUs (AMD EPYC).", "Together these used 5.5 vCPU-hours."]}}